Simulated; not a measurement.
{"formula": "C9H13ClCuN2O3", "space_group": "P2_1", "property": "relaxed structure and formation energy", "method": {"name": "r²SCAN+rVV10", "program": "dft", "known_error": "On molecular and organic crystals with hydrogen in our tests, none with a Hubbard U, it put 14 formation energies 0.1 eV per atom below their measured enthalpies, and made volumes 5% too small, on average. Its competing phases and elements may have used any of our builds. Put on one zero, their energies agreed within 0.13 meV per atom in nine of ten, but about one magnetic run in fifty ended in another state."}, "notes": ["The hull is built from a list of measured and predicted phases of these elements, in the same method. Most of those were relaxed by a learned potential and then loosely by DFT, which in a few left the potential's cell as it was.", "In our tests the cohesive energies of 22 transition metals missed by 0.4 eV per atom on average, and a compound carries its elements' errors in proportion.", "The formation energy leaves out zero-point energy, which matters with so much hydrogen.", "The cohesive energy is relative to free atoms, and not to free molecules.", "An organic compound can lie far above the hull and still keep, since its bonds change only over high barriers.", "The groups are judged by their atoms' distances, and leave out bonds to metals.", "A label such as N1 counts that element's sites, in the structure's order.", "The formation energy is relative to N₂ molecules, H₂ molecules, fcc Cu, graphite, O₂ molecules and Cl₂ molecules.", "Our list of phases has no other structure of this formula, so none was compared.", "r²SCAN binds monovalent Cu in oxides too weakly against divalent Cu and the metal, by about 0.1 eV for each Cu atom in our test against measurement. So it makes Cu₂O unstable against CuO and Cu, though the real one is stable. r²SCAN binds monovalent Cu in halides too weakly against divalent Cu and the metal, by 0.3 to 0.5 eV for each Cu atom in our tests against measurement. So it makes the real CuCl, CuBr and CuI unstable, and halides with less Cu too stable.", "Without a U, the gap in r²SCAN+rVV10 of a compound with moments on an open d shell can be several times too narrow.", "r²SCAN+rVV10 can choose the wrong magnetic order, or give one to a crystal that really has none."], "caution": "Some of these results are doubtful; see the notes after them.", "values": {"formation_energy_eV_per_atom": -0.345, "energy_above_hull_meV_per_atom": 185, "cohesive_energy_eV_per_atom": 4.6, "band_gap_eV": 1.67, "gap_is_direct": false, "least_direct_gap_eV": 1.94, "density_g_per_cm3": 1.83, "volume_Å3_per_atom": 9.28, "magnetic_order": "ferromagnetic", "kind_of_order_is_decided_in_this_method": false, "net_moment_μB_per_formula_unit": 1.0, "covalent_groups_of_non_metals_per_formula_unit": {"C9H11N2O2": 1, "H2O": 1}, "dimensions_of_bonding": 0, "is_polar": true, "nearest_neighbours_Å": {"H–O": 0.98, "H–C": 1.08, "C–O": 1.27, "N–C": 1.31, "N–Cu": 1.91, "Cu–Cl": 2.22}, "neighbours": {"N1 and N2": "2 C at 1.31 to 1.44 Å (120 to 123° apart) and 1 Cu at 1.91 to 1.97 Å", "H1, H2, H3, H4, H6, H7, H8, H10, H11 and H12": "1 C at 1.08 to 1.10 Å", "H5 and H9": "1 O at 0.98 to 1.01 Å, facing 1 O at 1.57 to 1.73 Å (O–H···O 170 to 171°)", "H13": "1 O at 0.98 Å, facing 1 O at 1.80 Å (O–H···O 161°)", "Cu": "2 N at 1.91 and 1.97 Å, 1 O at 1.98 Å and 2 Cl at 2.22 and 2.91 Å [distorted CuN₂OCl₂ square pyramid]", "C1": "1 H at 1.09 Å, 1 O at 1.43 Å and 2 C at 1.52 Å", "C2": "2 H at 1.10 Å (105° apart), 1 N at 1.44 Å and 1 C at 1.50 Å (N–C–C 108°)", "C3, C6 and C8": "1 H at 1.08 Å and 2 C at 1.38 to 1.39 Å (C–C–C 119°)", "C4": "1 O at 1.27 Å, 1 N at 1.31 Å (O–C–N 126°) and 1 C at 1.52 Å", "C5": "1 N at 1.35 Å and 2 C at 1.39 and 1.50 Å", "C7": "3 H at 1.09 Å and 1 C at 1.52 Å", "C9": "1 H at 1.08 Å, 1 N at 1.34 Å and 1 C at 1.38 Å (N–C–C 122°)", "O1": "1 C at 1.27 Å", "O2": "1 H at 1.01 Å, 1 C at 1.43 Å and 1 Cu at 1.98 Å (C–O–Cu 115°)", "O3": "2 H at 0.98 Å (104° apart)", "Cl": "2 Cu at 2.22 and 2.91 Å (98° apart)"}, "shortest_distances_of_other_pairs_Å": {"Cu–C": 2.8, "Cu–Cu": 3.91}, "lowest_mixture_of_other_formulas": [{"formula": "C", "share_of_atoms": 0.31}, {"formula": "NH3·H2O", "space_group": "Pbca", "share_of_atoms": 0.241, "formation_energy_eV_per_atom": -0.675}, {"formula": "H2O", "space_group": "R-3", "share_of_atoms": 0.207, "formation_energy_eV_per_atom": -1.067, "structure_is_from": "the Materials Project"}, {"formula": "NH4Cl", "space_group": "P-43m", "share_of_atoms": 0.207, "formation_energy_eV_per_atom": -0.706, "structure_is_from": "the Materials Project"}, {"formula": "Cu", "share_of_atoms": 0.035}], "energy_above_that_mixture_meV_per_atom": 185}, "structure": {"cell": {"a": 3.914, "b": 19.2, "c": 7.167, "beta": 92.82}, "sites": [["N", "2a", 0.0045, 0, 0.2628], ["N", "2a", 0.2064, 0.1255, 0.214], ["H", "2a", -0.0406, 0.7908, 0.1598], ["H", "2a", 0.0712, 0.6612, 0.3617], ["H", "2a", 0.0871, 0.0247, 0.5496], ["H", "2a", 0.1349, 0.2804, 0.5482], ["H", "2a", 0.0877, 0.8953, 0.5616], ["H", "2a", 0.241, 0.3936, 1.009], ["H", "2a", 0.2319, 0.8046, 0.9755], ["H", "2a", 0.322, 0.5445, 0.5431], ["H", "2a", 0.2443, 0.9283, 0.8439], ["H", "2a", 0.3701, 0.8279, 0.2087], ["H", "2a", 0.3888, 0.2959, 0.2419], ["H", "2a", 0.4289, 0.1916, 0.0302], ["H", "2a", 0.4773, 0.9073, 0.5646], ["Cu", "2a", 0.2303, 0.0408, 0.0601], ["C", "2a", -0.0003, 0.8977, 0.0747], ["C", "2a", 0.0522, 0.5435, 0.5776], ["C", "2a", 0.0394, 0.1709, 0.505], ["C", "2a", 0.0833, 0.4343, 0.7444], ["C", "2a", 0.0665, 0.116, 0.3801], ["C", "2a", 0.153, 0.2363, 0.4551], ["C", "2a", 0.1524, 0.8258, 0.1076], ["C", "2a", 0.2929, 0.2455, 0.2821], ["C", "2a", 0.3171, 0.1887, 0.1654], ["O", "2a", 0.2243, 0.4002, 0.6178], ["O", "2a", 0.2281, 0.942, 0.9788], ["O", "2a", 0.2923, 0.8958, 0.6465], ["Cl", "2a", 0.4034, 0.5741, 0.1502]], "relaxed_in": "r²SCAN+rVV10", "before_relaxation": {"source": "a measured one from the Crystallography Open Database", "space_group": "P2_1", "cell": {"a": 4.019, "b": 19.5, "c": 7.238, "beta": 92.12}, "sites": [["N", "2a", 0.0221, 0, 0.2623], ["N", "2a", 0.2214, 0.1237, 0.2154], ["H", "2a", 0.0182, 0.8004, 0.1723], ["H", "2a", 0.048, 0.6611, 0.3812], ["H", "2a", 0.0892, 0.0252, 0.5264], ["H", "2a", 0.142, 0.2702, 0.5369], ["H", "2a", 0.1439, 0.8924, 0.5805], ["H", "2a", 0.181, 0.3911, 0.9944], ["H", "2a", 0.2153, 0.808, 0.9932], ["H", "2a", 0.2643, 0.543, 0.5529], ["H", "2a", 0.2697, 0.9294, 0.8676], ["H", "2a", 0.3714, 0.8327, 0.1809], ["H", "2a", 0.3743, 0.2862, 0.2471], ["H", "2a", 0.4258, 0.1928, 0.0524], ["H", "2a", 0.4765, 0.9034, 0.5799], ["Cu", "2a", 0.2483, 0.0398, 0.0609], ["C", "2a", 0.0191, 0.8988, 0.0766], ["C", "2a", 0.0339, 0.5426, 0.578], ["C", "2a", 0.0491, 0.1683, 0.5027], ["C", "2a", 0.0608, 0.4349, 0.7426], ["C", "2a", 0.081, 0.1144, 0.3795], ["C", "2a", 0.1607, 0.2328, 0.4541], ["C", "2a", 0.1701, 0.8284, 0.1087], ["C", "2a", 0.2998, 0.2422, 0.2837], ["C", "2a", 0.3279, 0.1867, 0.1687], ["O", "2a", 0.1936, 0.4013, 0.6163], ["O", "2a", 0.24, 0.9426, 0.979], ["O", "2a", 0.3189, 0.896, 0.6469], ["Cl", "2a", 0.3906, 0.5737, 0.1457]]}}, "measured": ["Measured at 173 K: a = 4.019 Å, b = 19.500 Å, c = 7.238 Å and β = 92.12° (New J.Chem.(Nouv.J.Chim.), 2004; COD 7050289). The relaxed volume is 5.1% smaller. In the measured cell, the relaxed fractional coordinates put every atom but H within 0.13 Å of its measured place, and every H within 0.32 Å. A measured place of H is often rough, above all where it was found with X-rays, which hardly see H and put it too near the atom that it is bonded to."], "notes_on_the_results": {"notes": ["DFT reaches this structure both by itself and after a learned potential has taken the relaxation's first steps. No distortion of lower symmetry was looked for, except any that an order of spins or orbitals brings, so the crystal may be unstable against one.", "Another state ties with parallel spins, which are shown by convention.", "The lowest orders that were compared lie within 1 meV per magnetic atom of each other, so in this method the crystal would order only below about 10 K, if at all, unless other pairs of spins couple more strongly.", "Its volume ends 5% smaller than in the measured structure from which it began. The calculation leaves out thermal and zero-point expansion.", "Through its 2 N, 1 O and 2 Cl, Cu shares corners with 2 Cu (Cu–Cl–Cu 98°). That count leaves out C.", "The strongest bonds, judged by their lengths, form separate CuC₉O₂N₂H₁₁Cl and H₂O groups, and the shortest contact between those is H–O at 1.57 Å. Between atoms other than H it is O–O at 2.57 Å.", "The magnetic order is undecided, since the lowest states are too close to rank with confidence.", "The gap depends on the order: in r²SCAN+rVV10 and on the same k-points, another state, with opposed spins and no net moment, has a gap that is 0.12 eV wider.", "The band gap runs from the top of the valence bands at Γ in the majority spin to the bottom of the conduction bands at the zone-boundary point k = (0.5, 0, 0) in the other. The least direct gap within one spin lies at the zone-boundary point k = (0.5, 0, 0). Here k is in the reciprocal axes of the conventional cell."]}, "run_times": {"relaxation_and_ground_state": ["The learned potential PET-MAD, first guess at the structure, which DFT may not use (58 atoms): 50 s on 4 vCPUs (AMD EPYC).", "r²SCAN+rVV10 single point, 22 runs: from 10 s (58 atoms, 15 k-points, light settings) to 41 s (116 atoms, 9 k-points, spin-polarised, light settings) on 16 vCPUs, summing to 7.7 min.", "r²SCAN+rVV10 relaxation, 4 runs (spin-polarised): from 41 s (58 atoms, 15 k-points, 10 steps) to 5.7 min (116 atoms, 36 k-points, 2 steps) on 16 vCPUs (AMD EPYC), summing to 8.2 min.", "r²SCAN+rVV10 single point with band energies, 3 runs (58 atoms, 72 k-points, spin-polarised): from 68 s (bands at 10 k-points) to 3.3 min (bands at 60 k-points) on 16 vCPUs, summing to 5.9 min.", "Together these used 5.9 vCPU-hours."]}}